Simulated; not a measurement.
{"formula": "YNi9Cu2", "space_group": "P4/mbm", "property": "plasma frequency and Fermi velocity", "method": {"name": "r²SCAN", "program": "The DFT code and BoltzTraP2 26.3.1", "known_error": "In our tests on 28 metals, its plasma frequencies missed the measured ones by 13% in the median and were mostly too high, most of all in the magnets Fe and FeSn, at 1.7 and 2.6 times the measured."}, "notes": ["BoltzTraP2 interpolated the bands from 484 irreducible k-points. The sums over the Fermi surface are at 300 K, without spin–orbit coupling. The plasma frequency is Drude's, unscreened. All electrons are taken to have one mean free path λ, which isn't calculated. Correlations that make electrons heavier are left out.", "These are the figures of the magnetic order that is given, and can change much with that order.", "The remaining notes are on the crystal's structure and ground state.", "r²SCAN can give a metal moments that are too large, or that the real one lacks, and can choose the wrong order."], "structure": {"cell": {"a": 7.919, "c": 4.665}, "sites": [["Y", "2a", 0, 0, 0], ["Ni", "2c", 0, 0.5, 0.5], ["Ni", "8j", 0.066, 0.2113, 0.5], ["Ni", "8k", 0.1785, 0.6785, 0.239], ["Cu", "4g", 0.3856, 0.8856, 0]], "relaxed_in": "r²SCAN", "starting_structure": "a calculated one from the Alexandria database"}, "values": {"plasma_frequency_eV": 3.55, "rms_fermi_velocity_1e5_m_per_s": 3.21, "resistivity_times_mean_free_path_1e-16_ohm_m2": 15.7, "lowest_plasma_frequency_eV": 2.89, "highest_plasma_frequency_eV": 4.6, "resistivity_times_mean_free_path_along_best_axis_1e-16_ohm_m2": 9.0, "resistivity_times_mean_free_path_along_worst_axis_1e-16_ohm_m2": 24.9, "spin_polarisation_of_current_percent": 38}, "ground_state": {"method": "r²SCAN", "program": "dft", "energy_above_hull_meV_per_atom": 25, "magnetic_order": "ferromagnetic"}, "notes_on_the_results": {"notes": ["The plasma frequency is 2.89 eV in the ab plane and 4.60 along c, with a root mean square of 3.55.", "The resistivity times λ is 24.9 × 10⁻¹⁶ Ω m² in the ab plane and 9.00 along c, with a harmonic mean of 15.7.", "The mean plasma frequency is 2.95 eV for the majority spin and 1.98 eV for the minority spin, which add in squares. In these sums the two spins have 0.17 and 0.40 states per eV and atom, with root-mean-square velocities of 4.91 and 2.13 × 10⁵ m/s. With one relaxation time, the current's spin polarisation is 38%, in favour of the majority spin."]}, "run_times": {"this_property": ["r²SCAN single point with band energies, 13 runs (24 atoms, 300 k-points, spin-polarised): from 28 s (bands at 36 k-points) to 3.5 min (bands at 160 k-points) on 16 vCPUs, summing to 22 min.", "BoltzTraP2, band interpolation and Boltzmann transport, 4 runs (24 atoms): from 8 s (30 bands, 36 irreducible k-points) to 10 s (31 bands, 484 irreducible k-points) on 4 vCPUs (AMD EPYC), summing to 35 s.", "Together these used 5.8 vCPU-hours."]}}